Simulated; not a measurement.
{"formula": "SrAlF5", "space_group": "P2_1/c", "property": "point defect", "of": {"defect": "Be on Al's site", "site": ["Al", "4e", 0.2961, 0.206, 0.6641]}, "method": {"name": "r²SCAN supercell at one k-point, searched from several starting structures in PBEsol, relaxed in VASP, given its energies by single points in our DFT code, corrected for its size, and set against HSE06's band edges", "program": "VASP 6.6.1 for the supercells' structures, with our DFT code for their energies, our DFT code for the band edges and the permittivity, and pydefect 0.10.1 for the correction", "known_error": "Twenty-four acceptors' levels were 0.26 eV from measured ones on average, and mostly too deep; formation energies were 0.5 eV off for Schottky and Frenkel pairs, nearly all in halides, and a like calculation of neutral oxygen vacancies was 0.8 eV off. All those tests but the oxygen vacancies' had VASP's energies for the supercells, and not our DFT code's. The cells weren't relaxed again in our DFT code, which would usually change the energies only slightly. A capture's relaxation and emission peak are more sensitive to that."}, "notes": ["The remaining notes are on the crystal's structure and ground state.", "The gap of a halide in r²SCAN is typically 25 to 35% too narrow, by our tests."], "caution": "Some of these results are doubtful; see the notes after them.", "structure": {"cell": {"a": 8.93, "b": 7.446, "c": 13.425, "beta": 127.51}, "sites": [["Sr", "4e", 0.1752, 0.2183, 0.3595], ["Sr", "4e", 0.2642, 0.7202, 0.5395], ["Al", "4e", 0.2961, 0.206, 0.6641], ["Al", "4e", 0.3052, 0.6962, 0.3133], ["F", "4e", 0.0747, 0.2142, 0.6367], ["F", "4e", 0.1179, 0.7303, 0.1507], ["F", "4e", 0.1517, 0.5616, 0.3314], ["F", "4e", 0.2226, 0.611, 0.8489], ["F", "4e", 0.2295, 0.0511, 0.5428], ["F", "4e", 0.2392, 0.1111, 0.0604], ["F", "4e", 0.3704, 0.0122, 0.7757], ["F", "4e", 0.3978, 0.1628, 0.3023], ["F", "4e", 0.458, 0.6901, 0.7865], ["F", "4e", 0.4906, 0.6811, 0.4766]], "relaxed_in": "r²SCAN", "starting_structure": "a measured one from the Crystallography Open Database"}, "values": {"host_band_gap_eV": 9.82, "stable_charges": [1, 0, -1], "transition_levels": [{"charges": "+1/0", "above_valence_band_eV": 1.2, "below_conduction_band_eV": 8.62}, {"charges": "0/-1", "above_valence_band_eV": 1.84, "below_conduction_band_eV": 7.98}], "formation_energy_with_fermi_level_at_valence_band_top_eV": {"+2": 1.91, "+1": null, "0": 2.57, "-1": 4.41}, "formation_energy_with_fermi_level_in_mid_gap_eV": -0.5, "growth_for_these_energies": {"favours_the_defect": "most", "chemical_potentials_from_elements_at_0_K_eV": {"Be": -8.43, "Al": -12.21}, "in_equilibrium_with": ["F₂ gas at 1000 K and 1 bar", "solid SrBeF₄ from the Materials Project"]}, "unpaired_electrons": {"+1": null, "0": 1, "-1": 0}, "capture_of_a_carrier": {"charge_before": 0, "captures": "electron", "zero_phonon_line_eV": 7.98, "relaxation_energy_eV": 1.62, "mean_phonon_energy_meV": 59, "huang_rhys_factor": 27.5, "classical_barrier_to_nonradiative_capture_eV": 6.25, "emission_peak_if_radiative_eV": 6.36, "emission_width_at_300_K_eV": 0.8}}, "ground_state": {"method": "r²SCAN", "program": "our DFT code", "energy_above_hull_meV_per_atom": 0, "magnetic_order": "none"}, "notes_on_the_results": {"notes": ["Charges from +3 to −1 were calculated, in a supercell of 112 atoms whose images lie 11.6 Å apart. There, at one mean-value k-point, away from Γ, VASP relaxed 22 defect structures with PBEsol, and then, with r²SCAN, the best at each charge that the defect held. A relaxation stops, often at its first step in the second functional, once it is predicted to gain under 4 meV more in the first or 8 meV in the second, and that gain is counted. One that runs out of steps may have up to 50 meV left. The size correction (after Kumagai and Oba) uses a static permittivity of 6.6 to 7.2 by axis. Of two sites it is on the one that is lowest at a charge of −1, by 0.11 eV in PBEsol. Its other charges were started only there, and on another site its levels may differ.", "Aligned by the mean electrostatic potential, HSE06's valence-band top lies 1.12 eV below r²SCAN's, and its conduction-band bottom 0.26 eV above r²SCAN's, whose gap is 8.44 eV with the supercell's settings. Unless it is said below, a deep level stays put while those edges move, so its depth changes by that edge's shift.", "The formation energies and levels are from single points in our DFT code with r²SCAN, at the same k-point, on the structures that VASP relaxed: the perfect cell's and the defect's at charges of +3, +2, +1, 0 and −1. The elements' energies are our DFT code's too, as the chemical potentials are. The structures, the spins, the orbitals that decide which states count and the relaxation that follows a capture are VASP's. So are r²SCAN's own gap and band edges above, and the energy by which the perfect crystal traps a carrier, which therefore compares only roughly with the energies here.", "At a charge of −1, it has 4 F at 1.58 to 1.62 Å, where Al had 6 F at 1.78 to 1.89 Å (of which 2 F are now 2.46 to 2.62 Å away), and lies 0.5 Å off the site. At a charge of 0, with one unpaired electron and 63% of the atoms' spin on two F, it has 4 F at 1.55 to 1.64 Å, where Al had 6 F at 1.78 to 1.89 Å (of which 2 F are now 2.60 to 2.72 Å away), and lies 0.6 Å off the site. At a charge of +1, with two unpaired electrons and 93% of the atoms' spin on three F, it has 4 F at 1.49 to 1.66 Å, where Al had 6 F at 1.78 to 1.89 Å (of which 2 F are now 2.61 to 2.82 Å away), and lies 0.7 Å off the site, and one F atom has moved 1.8 Å off its site.", "At a charge of 0 the defect can capture an electron from the conduction-band bottom, which frees 7.98 eV. The atoms then move, by 3.3 amu^½ Å in mass-weighted distance, and give 1.62 eV to phonons, so the emission peaks at 6.36 eV. Of that relaxation, 0.59 eV is the correction for the cell's size, mostly for the ions' polarisation beyond it. The motion and its forces are only those within the cell. By the forces that set off that motion, the phonons' mean energy is 59 meV, and so the Huang–Rhys factor is 28. That makes the band 0.73 eV wide at half its height in the cold, and 0.80 eV at 300 K. The two states' parabolas cross 6.2 eV up, which is the classical barrier to capture without light. Any error in HSE06's gap passes into these energies. Stiff modes rule the phonons' mean energy, so the Huang–Rhys factor is a lower bound. The electron is taken from its band's edge, though by this method it first traps itself in this crystal, by 0.47 eV, which would lower the zero-phonon line by as much. In our tests in GaN, this method's emission peaks were 0.15 to 0.9 eV too low.", "The spin isn't settled, since with no unpaired electrons the charge of +1 lies only about 0.04 eV higher than with two.", "F₂ is taken as no richer than at 1000 K and 1 bar, and all else is at 0 K. With the Fermi level less than 5.41 eV below the conduction-band bottom its energy is below zero, so it would form until it had pushed the Fermi level back.", "At a charge of +2, where it isn't stable, the last carriers may be the band's own, which only so small a cell holds near the defect. By this method, the last hole at a charge of +1 is bound hardly more deeply, if at all, than one that traps itself in the perfect crystal, which gains 1.99 eV with its self-interaction avoided. So it may belong or pass to the host, and that charge may not be stable. Each charge's spin was chosen at a k-point that splits degenerate levels, and in PBEsol unless another came close there, so a higher one may be the true one. Only the nearest neighbours are listed, so longer bonds may be left out. HSE06 often makes so wide a gap too narrow, by a few tenths of an eV or, in the widest, by over 2 eV, so levels may lie further from one edge or both than is given, and one just inside the true gap may be missed. The edges' error also passes into the formation energies of charged states, and of those with a shallow or localised carrier.", "With two or more holes, this defect may have a lower structure than the search found, since the atoms around it can then bond or move in more ways than were tried. So the values that this is likeliest to change aren't given, and the others are for the structures that were found."]}, "run_times": {"this_property": ["Our DFT code, r²SCAN single point (56 atoms, 18 k-points): 13 s on 16 vCPUs (Intel Xeon).", "Our DFT code, HSE06 single point with band energies (56 atoms, 8 k-points, bands at 2 k-points): 1.7 min on 32 vCPUs (AMD EPYC).", "Our DFT code, r²SCAN single point with band energies (56 atoms, 36 k-points, bands at 4 k-points): 33 s on 16 vCPUs (Intel Xeon).", "Our DFT code, r²SCAN DFPT Γ-point phonons, permittivity and Born charges with their ground state (56 atoms, 18 k-points, further k-points of its own for the field's response): 5.7 min on 16 vCPUs (Intel Xeon).", "pydefect, finite-size charge corrections, 26 runs: 2 to 3 s each on 4 vCPUs, summing to 63 s.", "Our DFT code, r²SCAN single point, 6 runs (112 atoms, 1 k-point): from 90 s (charged cell) to 4.0 min (spin-polarised, charged cell) on 4 vCPUs (Intel Xeon), summing to 17 min.", "Its runs, timed or not, include those on the perfect crystal, and any on an element, but not those behind its hull of competing phases."]}}